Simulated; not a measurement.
{"formula": "YFe2Ga3", "space_group": "Cmcm", "property": "orbital make-up of the electronic states", "method": {"name": "r²SCAN, with Löwdin's projections of the states", "program": "our DFT code", "known_error": "In our tests on 61 crystals, our DFT code and VASP agreed within 0.05 eV on a centre and 1 point on a share nine times in ten, but another choice of orbitals often changes a share by 10 to 60% of itself, and typically moves a centre by 0.1 eV, or by 0.3 for an early metal's d and 0.7 for a metal's p."}, "notes": ["Our DFT code projects the states on free atoms' orbitals, made orthogonal by Löwdin's method, and our own script averages over energy, so counts and shares are approximate.", "A shell's centre is the mean energy of the middle 80% of its filled states, over all its element's atoms, and its marks are the means around their 10% and 90% points. Its count includes its share of the bonds, so a formally empty shell has one too.", "Energies are from the Fermi level, and states are counted down to −12 eV, or −17 for Y 4d, Ga 4s and Ga 4p. A shell may have gaps between its marks, so its centre is a mean and needn't be a level. Weight in a distant band can pull a mark far out, and the centre too.", "Densities of states are of both spins, and are converged to about 5%, except beside narrow peaks and in dips. Those at the Fermi level are averaged over about 0.1 eV, so beside a steep edge they take in its tail.", "The rest of the states lies in shells that aren't named, such as most elements' outer s, or in no orbital, as between the atoms. Most metals' empty p shells aren't projected on, so their neighbours' counts and shares take in part of that weight.", "The d shell of Y is wide enough to take in part of the neighbours' states, so its weight in the filled states and at the Fermi level can be too high.", "The remaining notes are on the crystal's structure and ground state.", "r²SCAN puts the magnetic metals Cr, Fe and Co too low in energy beside many of their compounds, so one that has been made can seem unstable, most of all where that element is among its competing phases.", "r²SCAN can give a metal moments that are too large, or that the real one lacks, and can choose the wrong order."], "caution": "The crystal's structure or ground state is in some doubt; see the notes after the results.", "structure": {"cell": {"a": 9.644, "b": 8.209, "c": 5.052}, "sites": [["Y", "4c", 0, 0.1805, 0.25], ["Fe", "8e", 0.2809, 0, 0], ["Ga", "4c", 0, 0.5572, 0.25], ["Ga", "8g", 0.1889, 0.7724, 0.25]], "relaxed_in": "r²SCAN", "starting_structure": "a calculated one from the Alexandria database"}, "values": {"filled_shells": {"Y 4d": {"electrons_per_atom": 2.1, "centre_eV": -2.37, "lower_mark_eV": -7.1, "upper_mark_eV": -0.4}, "Fe 3d": {"electrons_per_atom": 6.8, "centre_eV": -2.44, "lower_mark_eV": -4.2, "upper_mark_eV": -0.7}, "Ga 4s": {"electrons_per_atom": 1.1, "centre_eV": -7.12, "lower_mark_eV": -10.0, "upper_mark_eV": -2.8}, "Ga 4p": {"electrons_per_atom": 2.4, "centre_eV": -3.48, "lower_mark_eV": -7.9, "upper_mark_eV": -1.0}}, "states_at_the_fermi_level_per_eV_per_atom": 0.48, "mean_states_per_eV_per_atom_in_ranges_from_the_fermi_level": {"−1.5 to 0 eV": 0.7, "−0.3 to 0 eV": 0.49, "0 to 0.3 eV": 0.44, "0 to 1.5 eV": 0.54}, "shares_at_the_fermi_level_percent": {"Fe 3d": 55, "Ga 4p": 20, "Y 4d": 17, "Ga 4s": 2, "the rest": 6}, "states_at_the_fermi_level_per_eV_per_atom_of_its_element": {"Y 4d": 0.49, "Fe 3d": 0.79, "Ga 4s": 0.022, "Ga 4p": 0.19}}, "ground_state": {"method": "r²SCAN", "program": "our DFT code", "energy_above_hull_meV_per_atom": 127, "magnetic_order": "antiferromagnetic"}, "notes_on_the_results": {"notes": ["Within 1.5 eV of the Fermi level the density of states, per eV and atom and averaged over about 0.1 eV, is highest (0.95) at −1.40 eV. Within 1.5 eV of the Fermi level it is lowest (0.39) at +0.15 eV.", "The remaining notes are on the crystal's structure and ground state.", "In its magnetic order, a distortion shifts atoms by up to 0.02 Å, which is averaged out in the structure that is given."]}, "run_times": {"this_property": ["Our DFT code, r²SCAN single point with density of states (24 atoms, 126 k-points, 858-point k-mesh for the density of states, spin-polarised): 5.7 min on 16 vCPUs (AMD EPYC)."]}}